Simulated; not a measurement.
{"material": "amorphous SiO₂/largely crystalline HfO₂ with an oxide layer of 75% Ge and 25% Ta", "family": "dipole layers between amorphous silica and largely crystalline hafnia", "design": {"dopant": "Ta", "codopant": "Ge", "share": 75}, "added_cations_1e14_per_cm2": {"Ge": 5.44, "Ta": 1.81}, "method": "Learned potentials made this structure. NEP89 quenched the two films, and PET-MAD relaxed them, and then, with every mass set to 25 u, melted the middle of the stack at 5000 K, held it at 3200 K for 4.5 ps, cooled it to 1400 K in 9 ps and then to 100 K, and relaxed it. r²SCAN at 500 eV (PAW, Γ point, dipole correction) then relaxed it for up to 12 steps, towards 0.12 eV/Å. Atoms tagged 0 stayed where the potentials put them, and those tagged 2 moved as one body. The undoped stacks' and crystalline oxides' values were calculated beforehand in the DFT code, with the same PAW files. A threshold shift is the vacuum step of a blank, which is the same stack with a layer of HfO₂, less this stack's.", "check_against_measurements": "This method missed its check: for six elements, differences between mean shifts were 0.32 V off, where 0.25 was allowed and predicting no change gives 0.44. That supports a large change's direction, and not its size. The other quantities are unchecked. No measured shift was compared for Ge.", "limits": "There is no silicon channel, gate metal or fixed charge, and the layer was put at the interface by hand. The potentials have no explicit long-range electrostatics. PET-MAD's energies favour large dipoles more than r²SCAN's do, so it probably exaggerates differences between layers. The slab's free faces can set its gap. The melt's height is fixed by an assumed volume for each oxide, which the added thickness mostly repeats.", "note": "This is one small glass. Its step scatters from glass to glass by 0.6 to 1.2 V, depending on the layer, so only the mean of many is a prediction. A state's shares are as the DFT code divides it among the atoms, and another division would give other shares.", "zero_of_the_shifts": "The blank only adds HfO₂ to HfO₂, which should shift nothing, yet its vacuum step lies 0.26 ± 0.05 V from that of the stack with no layer, for an unknown cause. So the zero of these shifts is unsure by about that much, and those from the blank were mostly more negative than the measured ones. This layer's mean shift is negative from the blank and positive from the stack with no layer, so the calculation doesn't show which way it moves a threshold.", "threshold_shift_of_all_cells_V": {"mean": -0.209, "standard_error": 0.072, "cells": 126, "mean_from_the_stack_with_no_layer": 0.06}, "r2SCAN": {"vacuum_step_hafnia_less_silica_eV": -1.114, "slab_gap_eV": 3.81, "highest_filled_state_shares": {"O": 0.96, "Si": 0.0, "Hf": 0.04, "Ge": 0.0, "Ta": 0.0}, "lowest_empty_state_shares": {"O": 0.48, "Si": 0.02, "Hf": 0.05, "Ge": 0.12, "Ta": 0.34}, "threshold_shift_V": -0.479, "largest_force_left_eV_per_angstrom": 0.086, "dopants": {"Ge": {"effective_coordination_number": 3.97, "oxygen_bond_angstrom": 1.751, "share_of_its_oxygens_on_Si": 0.23, "share_of_its_oxygens_on_Hf": 0.45}, "Ta": {"effective_coordination_number": 4.39, "oxygen_bond_angstrom": 1.88, "share_of_its_oxygens_on_Si": 0.11, "share_of_its_oxygens_on_Hf": 0.33}}, "Si_O_Si_bridges": 43, "oxygens_on_one_Si": 10, "O_O_bonds": 0}, "structure_from_the_learned_potentials": {"cell_angstrom": [10.5, 10.5, 29.0], "elements": "O O O Si O Si O Si O O O Si Si O Si O Si O O Si O O O Si Si O O O Si Si O Si O Si O Si O Si O Si O O Si O Si O O O O Si O O O O O O O O O O Si O Si O Si O O O O O Si O O O O O Hf O Hf Hf Hf Hf O O O O Hf O O Hf O O Hf O O Hf O O Hf O O O Hf O O O O Hf O Hf Hf O O O Hf O Hf O Hf O Hf O O Hf O O O O O O O O O O Hf Hf O Hf O Hf O O Hf O Ge O Ge O O O O Ge O O O O O Ta O Ge O O O O Ge O Ta O Ge", "tags": "0001011001011100000101101101110001101010100110110100101011000011010100011111211122112121222222122211211121212212221112121112222121121121221221121111111111111111111111111", "positions_angstrom": [[5.747, 2.725, 7.445], [1.735, 3.892, 5.476], [0.318, 4.396, 7.623], [6.278, 3.08, 8.921], [6.294, 5.914, 7.305], [4.916, 3.996, 11.349], [1.565, 3.86, 9.833], [0.259, 4.372, 5.995], [9.318, 0.576, 5.214], [8.387, 5.666, 12.035], [5.131, 6.697, 5.209], [9.952, 5.599, 11.577], [0.693, 4.99, 9.054], [9.684, 9.918, 12.02], [8.843, 1.992, 5.875], [10.344, 5.91, 5.592], [7.461, 5.685, 8.407], [9.013, 8.357, 5.854], [1.593, 8.544, 7.578], [5.851, 9.09, 11.248], [6.5, 4.325, 5.254], [5.6, 8.913, 9.646], [7.111, 8.597, 18.316], [5.953, 2.95, 5.856], [1.558, 7.988, 9.078], [6.7, 7.822, 11.856], [3.918, 0.04, 8.441], [9.892, 5.347, 9.975], [8.047, 5.401, 16.247], [4.228, 8.947, 8.791], [9.634, 3.344, 5.385], [9.035, 6.769, 6.056], [1.346, 0.962, 8.247], [1.842, 3.743, 11.432], [5.56, 2.606, 11.988], [6.416, 5.857, 5.676], [0.336, 8.672, 9.886], [2.049, 9.017, 6.096], [6.859, 1.882, 9.844], [10.226, 0.905, 8.278], [7.154, 6.429, 9.786], [4.352, 7.884, 7.548], [3.193, 3.701, 6.204], [1.503, 6.383, 8.983], [7.011, 6.285, 11.388], [0.735, 9.336, 5.238], [2.999, 8.391, 9.711], [5.811, 5.279, 11.803], [9.304, 1.963, 7.444], [6.749, 1.591, 11.447], [8.743, 6.346, 7.629], [9.842, 10.011, 7.551], [6.754, 4.503, 15.918], [4.4, 3.028, 5.291], [0.083, 7.002, 12.093], [3.531, 5.275, 6.685], [5.066, 3.802, 9.734], [3.364, 4.337, 11.685], [7.236, 1.981, 5.54], [2.794, 10.474, 6.203], [9.833, 9.723, 5.951], [7.792, 6.409, 5.101], [0.211, 10.032, 10.784], [1.848, 2.312, 12.121], [3.943, 6.858, 6.311], [10.019, 0.728, 9.88], [7.516, 4.09, 8.724], [8.189, 6.639, 15.159], [2.828, 7.73, 5.498], [3.059, 2.506, 7.326], [2.815, 0.906, 7.556], [4.438, 9.201, 11.95], [0.417, 10.119, 18.314], [4.872, 2.796, 17.233], [3.421, 3.344, 14.492], [5.804, 0.268, 20.072], [0.413, 5.61, 23.469], [3.336, 4.98, 19.515], [9.198, 4.327, 18.717], [0.32, 1.444, 19.662], [2.164, 8.274, 22.364], [7.411, 5.611, 23.469], [0.97, 3.504, 14.945], [9.078, 9.059, 16.584], [7.413, 6.863, 21.885], [2.369, 0.774, 19.277], [9.162, 8.274, 22.367], [5.661, 2.908, 20.268], [7.41, 4.139, 22.081], [5.659, 3.023, 22.371], [0.411, 9.389, 22.081], [9.16, 4.463, 23.896], [7.413, 0.358, 23.475], [7.41, 1.612, 21.893], [5.471, 8.707, 16.037], [0.412, 0.358, 23.475], [5.666, 9.711, 23.896], [2.162, 4.461, 23.898], [2.012, 1.865, 14.036], [9.192, 2.8, 20.23], [7.414, 9.392, 22.078], [5.589, 8.05, 20.312], [7.383, 6.85, 19.703], [10.389, 2.484, 17.989], [5.657, 1.655, 23.847], [0.447, 5.321, 18.755], [2.16, 6.903, 23.836], [9.071, 9.303, 18.61], [5.662, 6.906, 23.838], [3.91, 5.61, 23.467], [5.003, 3.962, 18.799], [3.908, 4.137, 22.079], [9.16, 9.71, 23.899], [9.163, 1.653, 23.847], [10.149, 2.427, 15.958], [9.057, 8.088, 20.104], [2.172, 10.328, 17.351], [2.159, 1.651, 23.849], [6.718, 2.57, 16.496], [5.659, 4.465, 23.893], [3.897, 10.33, 20.129], [7.355, 3.139, 18.294], [1.547, 1.191, 16.106], [2.16, 3.02, 22.374], [0.411, 6.862, 21.883], [3.912, 6.863, 21.883], [2.164, 9.708, 23.894], [3.808, 6.186, 15.366], [9.164, 6.904, 23.841], [8.911, 0.41, 19.7], [4.23, 10.0, 18.083], [0.412, 1.61, 21.892], [2.763, 8.536, 20.138], [6.793, 0.631, 17.536], [9.16, 3.023, 22.372], [4.007, 6.961, 19.742], [3.909, 1.612, 21.891], [5.664, 8.274, 22.364], [5.765, 5.702, 19.254], [3.914, 0.358, 23.474], [3.916, 9.39, 22.08], [3.038, 0.205, 13.804], [7.233, 1.578, 19.768], [0.412, 4.138, 22.081], [1.048, 7.242, 13.525], [8.308, 1.888, 15.517], [2.873, 9.581, 12.513], [1.714, 10.24, 11.375], [6.575, 10.493, 11.568], [8.089, 1.85, 12.356], [8.538, 5.366, 20.166], [5.893, 9.613, 17.533], [3.989, 7.178, 17.837], [1.268, 5.952, 14.621], [8.096, 6.012, 17.764], [10.414, 1.254, 14.057], [2.532, 7.97, 13.105], [2.539, 4.702, 15.384], [0.017, 8.393, 14.375], [9.054, 0.614, 13.15], [1.673, 3.035, 20.042], [8.058, 9.913, 14.051], [0.562, 4.531, 12.127], [9.297, 4.33, 16.425], [1.817, 4.338, 18.88], [2.552, 8.78, 16.165], [8.788, 8.434, 14.948], [2.45, 4.202, 17.203], [3.951, 7.729, 16.208]]}, "structure_after_r2SCAN": {"cell_angstrom": [10.5, 10.5, 29.0], "elements": "O O O Si O Si O Si O O O Si Si O Si O Si O O Si O O O Si Si O O O Si Si O Si O Si O Si O Si O Si O O Si O Si O O O O Si O O O O O O O O O O Si O Si O Si O O O O O Si O O O O O Hf O Hf Hf Hf Hf O O O O Hf O O Hf O O Hf O O Hf O O Hf O O O Hf O O O O Hf O Hf Hf O O O Hf O Hf O Hf O Hf O O Hf O O O O O O O O O O Hf Hf O Hf O Hf O O Hf O Ge O Ge O O O O Ge O O O O O Ta O Ge O O O O Ge O Ta O Ge", "tags": "0001011001011100000101101101110001101010100110110100101011000011010100011111211122112121222222122211211121212212221112121112222121121121221221121111111111111111111111111", "positions_angstrom": [[5.747, 2.725, 7.445], [1.735, 3.892, 5.476], [0.318, 4.396, 7.623], [6.245, 3.106, 8.921], [6.294, 5.914, 7.305], [4.788, 3.991, 11.309], [1.392, 3.836, 9.895], [0.259, 4.372, 5.995], [9.318, 0.576, 5.214], [8.249, 5.681, 12.029], [5.131, 6.697, 5.209], [9.821, 5.709, 11.579], [0.601, 4.999, 9.08], [9.593, 9.959, 12.045], [8.843, 1.992, 5.875], [10.344, 5.91, 5.592], [7.461, 5.685, 8.407], [9.013, 8.357, 5.854], [1.593, 8.544, 7.578], [5.63, 9.075, 11.361], [6.5, 4.325, 5.254], [5.452, 8.879, 9.76], [6.381, 8.74, 18.488], [5.953, 2.95, 5.856], [1.491, 7.998, 9.085], [6.517, 7.804, 11.911], [3.918, 0.04, 8.441], [9.792, 5.412, 9.976], [7.468, 5.512, 16.39], [4.162, 8.936, 8.8], [9.634, 3.344, 5.385], [9.035, 6.769, 6.056], [1.346, 0.962, 8.247], [1.665, 3.761, 11.502], [5.396, 2.597, 11.948], [6.416, 5.857, 5.676], [0.28, 8.706, 9.893], [2.049, 9.017, 6.096], [6.756, 1.874, 9.834], [10.226, 0.905, 8.278], [7.082, 6.433, 9.779], [4.352, 7.884, 7.548], [3.193, 3.701, 6.204], [1.425, 6.388, 9.01], [6.872, 6.292, 11.381], [0.735, 9.336, 5.238], [2.928, 8.391, 9.715], [5.664, 5.282, 11.769], [9.304, 1.963, 7.444], [6.578, 1.58, 11.426], [8.743, 6.346, 7.629], [9.842, 10.011, 7.551], [6.218, 4.58, 15.999], [4.4, 3.028, 5.291], [-0.156, 7.153, 12.114], [3.531, 5.275, 6.685], [5.013, 3.835, 9.696], [3.233, 4.235, 11.679], [7.236, 1.981, 5.54], [2.794, 10.474, 6.203], [9.833, 9.723, 5.951], [7.792, 6.409, 5.101], [0.135, 10.061, 10.808], [1.467, 2.386, 12.283], [3.943, 6.858, 6.311], [9.984, 0.75, 9.875], [7.516, 4.09, 8.724], [7.674, 6.717, 15.275], [2.828, 7.73, 5.498], [3.059, 2.506, 7.326], [2.815, 0.906, 7.556], [4.243, 9.188, 12.153], [-0.307, 10.228, 18.497], [4.19, 3.029, 17.331], [2.838, 3.452, 14.681], [5.05, 0.391, 20.245], [-0.376, 5.7, 23.662], [2.618, 5.044, 19.669], [8.471, 4.446, 18.916], [-0.431, 1.528, 19.854], [1.375, 8.364, 22.557], [6.623, 5.7, 23.662], [0.362, 3.592, 15.018], [8.444, 9.143, 16.707], [6.625, 6.953, 22.078], [1.62, 0.865, 19.498], [8.373, 8.364, 22.56], [4.91, 3.027, 20.448], [6.622, 4.229, 22.274], [4.871, 3.113, 22.564], [-0.377, 9.479, 22.274], [8.372, 4.552, 24.089], [6.625, 0.448, 23.668], [6.621, 1.702, 22.086], [4.708, 8.804, 16.24], [-0.376, 0.447, 23.668], [4.878, 9.801, 24.089], [1.374, 4.55, 24.091], [1.507, 1.934, 14.216], [8.422, 2.894, 20.411], [6.626, 9.481, 22.27], [4.791, 8.174, 20.491], [6.618, 6.979, 19.885], [9.717, 2.6, 18.191], [4.868, 1.745, 24.04], [-0.275, 5.415, 19.056], [1.372, 6.993, 24.029], [8.361, 9.381, 18.759], [4.873, 6.996, 24.031], [3.122, 5.7, 23.66], [4.328, 4.094, 18.954], [3.12, 4.227, 22.271], [8.371, 9.799, 24.092], [8.375, 1.743, 24.04], [9.566, 2.569, 16.15], [8.294, 8.201, 20.282], [1.462, 10.422, 17.555], [1.371, 1.74, 24.042], [6.049, 2.676, 16.637], [4.871, 4.555, 24.086], [3.149, 10.43, 20.344], [6.619, 3.258, 18.461], [0.979, 1.33, 16.311], [1.371, 3.11, 22.566], [-0.377, 6.952, 22.076], [3.124, 6.953, 22.076], [1.376, 9.798, 24.087], [3.151, 6.268, 15.628], [8.376, 6.994, 24.034], [8.142, 0.506, 19.802], [3.481, 10.104, 18.288], [-0.377, 1.7, 22.084], [1.971, 8.628, 20.342], [6.001, 0.761, 17.665], [8.371, 3.112, 22.565], [3.215, 7.059, 19.94], [3.12, 1.701, 22.084], [4.876, 8.364, 22.557], [5.005, 5.869, 19.374], [3.126, 0.448, 23.667], [3.128, 9.48, 22.273], [2.68, 0.35, 13.938], [6.482, 1.694, 19.953], [-0.377, 4.227, 22.274], [0.651, 7.406, 13.641], [7.743, 1.994, 15.796], [2.673, 9.675, 12.677], [1.634, 10.282, 11.402], [6.346, 10.499, 11.596], [7.917, 1.839, 12.32], [7.718, 5.456, 20.336], [5.14, 9.731, 17.711], [3.122, 7.333, 18.05], [0.72, 6.046, 14.674], [7.401, 6.127, 17.908], [9.954, 1.284, 14.229], [2.175, 8.133, 13.35], [1.889, 4.778, 15.558], [-0.455, 8.465, 14.517], [8.795, 0.572, 13.148], [0.921, 3.122, 20.264], [7.699, 9.943, 14.002], [0.493, 4.726, 12.146], [8.74, 4.48, 16.623], [1.084, 4.4, 19.074], [1.815, 8.913, 16.306], [8.302, 8.497, 15.052], [1.623, 4.285, 17.368], [3.197, 7.842, 16.41]]}, "run_times": ["melt and quench of 2 cells with the learned potential PET-MAD, 64 runs (169 atoms): 2,138 to 6,758 s each on 4 vCPUs (AMD EPYC, Intel Xeon).", "r²SCAN relaxation, 127 runs (169 atoms): 109 to 902 s each on 16 vCPUs (AMD EPYC, Intel Xeon).", "HSE06 single point, 4 runs (169 atoms): 449 to 876 s each on 16 vCPUs (AMD EPYC, Intel Xeon)."]}